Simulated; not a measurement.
{"formula": "Sr8Ga2Ge", "space_group": "C2/m", "property": "relaxed structure and formation energy", "method": {"name": "r²SCAN", "program": "dft", "known_error": "On alloys and other crystals with few anions or none in our tests, it missed measured formation enthalpies by 0.05 eV per atom and volumes by 1.5% on average. Its competing phases and elements may have used any of our builds. Put on one zero, their energies agreed within 0.13 meV per atom in nine of ten, but about one magnetic run in fifty ended in another state."}, "notes": ["A learned potential took the relaxation's first steps, and DFT finished it. No distortion of lower symmetry was looked for, except any that an order of spins or orbitals brings, so the crystal may be unstable against one.", "The hull is built from a list of measured and predicted phases of these elements, in the same method. Most of those were relaxed by a learned potential and then loosely by DFT, which in a few left the potential's cell as it was.", "The states at the Fermi level are averaged over about 0.1 eV.", "A label such as Sr1 counts that element's sites, in the structure's order.", "The formation energy is relative to fcc Sr (ferromagnetic in r²SCAN, unlike the real metal; the moments lower that metal by about 8 meV per Sr atom), α-Ga and diamond Ge.", "Our list of phases has no other structure of this formula, so none was compared."], "caution": "Some of these results are doubtful; see the notes after them.", "values": {"formation_energy_eV_per_atom": -0.314, "energy_above_hull_meV_per_atom": 50, "cohesive_energy_eV_per_atom": 2.49, "band_gap_eV": 0.0, "states_at_fermi_level_per_eV_per_atom": 0.39, "unenhanced_sommerfeld_coefficient_mJ_per_K2_per_mol_of_atoms": 0.91, "density_g_per_cm3": 3.64, "volume_Å3_per_atom": 37.88, "magnetic_order": "ferromagnetic", "kind_of_order_is_decided_in_this_method": true, "net_moment_μB_per_formula_unit": 1.97, "dimensions_of_bonding": 3, "is_polar": false, "nearest_neighbours_Å": {"Sr–Ga": 3.21, "Sr–Ge": 3.33}, "neighbours": {"Sr1": "1 Ge at 3.33 Å, 2 Ga at 3.64 Å and 10 Sr at 3.83 to 4.40 Å", "Sr2": "3 Ga (1 at 3.34 and 2 at 3.51 Å), 1 Ge at 3.44 Å and 9 Sr at 3.79 to 4.31 Å", "Sr3": "3 Ga (1 at 3.21 and 2 at 3.55 Å) and 8 Sr at 3.79 to 3.92 Å", "Sr4": "1 Ga at 3.32 Å, 2 Ge at 3.35 Å and 5 Sr (1 at 3.73, 2 at 3.81 and 2 at 3.86 Å)", "Ga": "9 Sr at 3.21 to 3.64 Å", "Ge": "8 Sr (2 at 3.33, 4 at 3.35 and 2 at 3.44 Å) [cube]"}, "lowest_mixture_of_other_formulas": [{"formula": "Sr8Ga7", "space_group": "P2_13", "share_of_atoms": 0.39, "formation_energy_eV_per_atom": -0.481, "structure_is_from": "the Materials Project"}, {"formula": "Sr", "share_of_atoms": 0.338}, {"formula": "Sr2Ge", "space_group": "Pnma", "share_of_atoms": 0.273, "formation_energy_eV_per_atom": -0.649, "structure_is_from": "the Materials Project"}], "energy_above_that_mixture_meV_per_atom": 50}, "structure": {"cell": {"a": 20.188, "b": 5.573, "c": 7.758, "beta": 107.32}, "sites": [["Sr", "4i", 0.0938, 0, 0.4339], ["Sr", "4i", 0.1656, 0, 0.9646], ["Sr", "4i", 0.2888, 0, 0.6797], ["Sr", "4i", 0.4668, 0, 0.2002], ["Ga", "4i", 0.3167, 0, 0.293], ["Ge", "2a", 0, 0, 0]], "relaxed_in": "r²SCAN", "before_relaxation": {"source": "a calculated one from the Alexandria database", "space_group": "C2/m", "cell": {"a": 20.018, "b": 5.631, "c": 7.843, "beta": 107.97}, "sites": [["Sr", "4i", 0.0945, 0, 0.4369], ["Sr", "4i", 0.1659, 0, 0.9627], ["Sr", "4i", 0.2924, 0, 0.6836], ["Sr", "4i", 0.4682, 0, 0.2043], ["Ga", "4i", 0.3171, 0, 0.2954], ["Ge", "2a", 0, 0, 0]]}}, "notes_on_the_results": {"notes": ["DFT often gives a metal weak moments that the real one lacks, so this one's may not be real."]}, "run_times": {"relaxation_and_ground_state": ["The learned potential PET-MAD, first guess at the structure, which DFT may not use (11 atoms): 14 s on 4 vCPUs (AMD EPYC).", "r²SCAN single point (11 atoms, 24 k-points, spin-polarised): 20 s on 4 vCPUs (AMD EPYC).", "r²SCAN single point, 12 runs (light settings): from 8 s (11 atoms, 135 k-points) to 2.7 min (44 atoms, 40 k-points, spin-polarised) on 16 vCPUs (AMD EPYC), summing to 6.9 min.", "r²SCAN relaxation, 6 runs: from 16 s (11 atoms, 243 k-points, 2 steps) to 2.5 min (22 atoms, 108 k-points, spin-polarised, 2 steps) on 16 vCPUs (AMD EPYC), summing to 6.2 min.", "r²SCAN single point with band energies (11 atoms, 243 k-points, bands at 164 k-points, spin-polarised): 48 s on 16 vCPUs (AMD EPYC).", "Together these used 3.7 vCPU-hours."]}}